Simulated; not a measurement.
{"formula": "MnPt2Zn2", "space_group": "Cmmm", "property": "magnetocrystalline anisotropy and orbital moments", "method": {"name": "r²SCAN with spin–orbit coupling, in the projected form, by second variation, summed by tetrahedra", "program": "dft", "known_error": "On 20 ferromagnetic metals in our tests, given their measured structures and orders, it had the measured easy direction for 16 and the anisotropy constant within a factor of two for 10, but another order can reverse its sign. r²SCAN has no unique form for spins that can tilt. On 60 random magnets with small cells, in the DFT code but with smearing, older PAW data and coarser k-meshes, the spin–orbit part in its multicollinear form, which we trust less, differed from the projected form's by a median of 21%, and had the other sign for 6. In the projected form, second variation came within 10% of self-consistent runs for 56 of the 58 of those that had both."}, "notes": ["In the calculated order, spins are opposed in all of the Mn–Mn pairs at 2.77 Å and in none at 3.85 Å. The real crystal's pattern can be another.", "With so heavy an element, second variation can be a third off a self-consistent result.", "The anisotropy is for 0 K, and includes the dipolar energy. We haven't tested the orbital moments against measurements.", "The remaining notes are on the crystal's structure and ground state.", "r²SCAN can give a metal moments that are too large, or that the real one lacks, and can choose the wrong order."], "structure": {"cell": {"a": 3.85, "b": 13.502, "c": 2.773}, "sites": [["Mn", "2a", 0, 0, 0], ["Pt", "4j", 0, 0.3903, 0.5], ["Zn", "4i", 0, 0.1954, 0]], "relaxed_in": "r²SCAN", "starting_structure": "a calculated one from the Alexandria database"}, "values": {"anisotropy_constant_MJ_per_m3": 0.79, "anisotropy_energy_meV_per_magnetic_atom": 0.36, "easy_axis": "a", "hard_axis": "c", "direction_is_clear_of_the_k_point_error": true, "orbital_moments_μB": {"spins along a": {"Mn": 0.031}, "spins along b": {"Mn": 0.03}}}, "ground_state": {"method": "r²SCAN", "program": "dft", "energy_above_hull_meV_per_atom": 77, "magnetic_order": "antiferromagnetic"}, "notes_on_the_results": {"notes": ["Spin–orbit coupling is added to the collinear state by second variation. In r²SCAN the spin moments within atomic spheres are Mn ±4.03 μB.", "The easiest direction is a. Spins along b cost 0.355 meV per magnetic atom more, and along c, the hardest, 0.367. The barrier between the first two is K = 0.79 MJ/m³, to within about 0.08 from the k-points and how they are summed.", "In meV per magnetic atom, the energy along b less that along a is made of +0.41 from spin–orbit coupling in second variation with smearing, −0.07 from removing the smearing and +0.02 from the dipolar fields between the atoms (without a sample's shape). Half the change in each element's spin–orbit energy is Mn −0.14, Pt +0.98, Zn −0.05. That splits what two elements cause together equally between them, and would add up to the first part if second order were exact. Here the shares add up to +0.79, which is far from it, so they are at best a rough guide to which element causes the anisotropy.", "Orbital moments are means over a site's atoms, projected on orthogonalised (Löwdin) atomic orbitals, in second variation, and positive where parallel to the atom's spin.", "The dipolar part is summed over the spin density of the run without spin–orbit coupling. It leaves out each atom's field on itself, taking an atom to be all the points that lie nearest to it. With touching spheres as the atoms, it would be +0.017 meV per magnetic atom, in place of +0.016.", "In its projected form, r²SCAN sees the spin density only along the direction that is being tested, so a tilt of the spins away from that direction has no exchange field.", "By the DFT code's own check, second variation's spin–orbit part may be off even in sign, through terms of higher order in the coupling or too coarse a k-mesh.", "The finest k-mesh has 10,368 points. The directions' energies are summed on it by tetrahedra, which have no smearing but converge more slowly with the k-mesh. The density, the spin and orbital moments and the elements' shares have a Gaussian smearing of 0.1 eV. The PAW data and the cutoff, of 627 eV, are the defaults of the DFT code."]}, "run_times": {"this_property": ["r²SCAN single point (10 atoms, 384 k-points, spin-polarised): 31 s on 8 vCPUs (Intel Xeon).", "NumPy and SciPy, dipolar sum over the spin density: 6 s on 8 vCPUs (Intel Xeon).", "r²SCAN single point with force-theorem magnetic anisotropy, continued from the converged state, 3 runs (10 atoms, 384 k-points, spin-polarised): from 99 s to 13 min (10,368-point k-mesh for the non-self-consistent bands) on 8 vCPUs (Intel Xeon), summing to 19 min.", "Together these used 2.6 vCPU-hours."]}}